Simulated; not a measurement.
{"formula": "YSb2", "space_group": "Pnma", "property": "Mössbauer parameters", "of": {"nucleus": "121Sb"}, "method": {"name": "r²SCAN+rVV10", "program": "dft", "known_error": "In our tests its isomer shifts missed 16 measured ones by 0.5 mm/s on average, and its quadrupole couplings missed 83 measured ones of various elements, three of them Sb's, by 10% in the median."}, "notes": ["The parameters are for atoms at rest. Velocities are for the γ ray of 37.13 keV. The coupling is eQVzz, for the ground level's tabulated quadrupole moment Q of −543 mb (Stone, IAEA, INDC(NDS)-0833, 2021). A site's number counts its element's sites in the structure's order.", "The isomer shift is against InSb, from the density at the nucleus by a straight line that is fitted to the measured shifts of 16 sites. In our tests that line put InSb itself at +0.47 mm/s, and not at zero. How well it ranks similar crystals hasn't been tested.", "Spin–orbit coupling is left out, which can move the gradients at and beside Sb. In our tests it moved some heavy elements' by next to nothing, and Bi's in Bi₂Se₃ by over half.", "Where the asymmetry is near 1, the signs and Vzz's axis say little."], "values": {"sites": {"Sb1": {"isomer_shift_mm_per_s": 0.1, "quadrupole_coupling_mm_per_s": -10.26, "Vzz_1e21_V_per_m2": 23.4, "asymmetry": 0.96, "Vzz_axis": "at 42° to its shortest bond (to Sb)"}, "Sb2": {"isomer_shift_mm_per_s": -1.06, "quadrupole_coupling_mm_per_s": 17.41, "Vzz_1e21_V_per_m2": -39.7, "asymmetry": 0.07, "Vzz_axis": "at 90° to its shortest bond (to Sb)"}}, "mean_isomer_shift_mm_per_s": -0.48}, "structure": {"cell": {"a": 7.545, "b": 4.098, "c": 10.587}, "sites": [["Y", "4c", 0.2199, 0.25, 0.1518], ["Sb", "4c", 0.1031, 0.25, 0.84], ["Sb", "4c", 0.1283, 0.25, 0.4482]], "relaxed_in": "r²SCAN+rVV10", "starting_structure": "a calculated one from the Alexandria database"}, "ground_state": {"method": "r²SCAN+rVV10", "program": "dft", "energy_above_hull_meV_per_atom": 59, "magnetic_order": "none"}, "notes_on_the_results": {"notes": ["By Löwdin's projections, Sb1's valence shell holds 1.61 s and 3.65 p electrons, of which the p orbital along the axis of Vzz holds 1.07 electrons, and the two across it 1.29 each on average; Sb2's valence shell holds 1.65 s and 3.38 p electrons, of which the p orbital along the axis of Vzz holds 1.40 electrons, and the two across it 0.99 each on average. These counts move charge from anions to cations, so they compare only between sites with like neighbours, and to about 0.03 electron. In our tests such counts followed large changes of a gradient, but not always those of about 10%. In a few test crystals an s electron was worth about −19 mm/s of shift, and a p electron +1.", "The remaining notes are on the crystal's structure and ground state.", "Another structure of this formula, one built by analogy with a form of TbSb₂, in space group Cmce, lies 13 meV per atom below the crystal."]}, "run_times": {"this_property": ["r²SCAN+rVV10 single point with electric field gradients, 2 runs (12 atoms): 17 s (270 k-points) and 26 s (560 k-points) on 16 vCPUs (Intel Xeon).", "r²SCAN+rVV10 single point (12 atoms, 270 k-points): 21 s on 16 vCPUs (Intel Xeon).", "Together these used 17 vCPU-minutes."]}}